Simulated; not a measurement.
{"formula": "Hf6PtZn5", "space_group": "Immm", "property": "electric field gradients and quadrupole couplings", "method": {"name": "r²SCAN", "program": "dft", "known_error": "These runs use's own PAW data, which differ from the ground state's."}, "notes": ["The gradients are for atoms at rest. Vzz is the tensor's principal value of largest size. A coupling is the size of eQVzz/h, for the isotope's tabulated quadrupole moment Q (Stone, IAEA, INDC(NDS)-0833, 2021). A site's number counts its element's sites in the structure's order.", "Spin–orbit coupling is left out, which can move the gradients at and beside Hf and Pt. In our tests it moved some heavy elements' by next to nothing, and Bi's in Bi₂Se₃ by over half.", "We haven't compared a gradient at Pt with measurement, so the known error doesn't cover it."], "caution": "Some of these results are doubtful; see the notes after them.", "values": {"sites": {"Hf1": {"Vzz_1e21_V_per_m2": 7.77, "asymmetry": 0.95, "isotope": "177Hf", "quadrupole_coupling_size_MHz": 633, "highest_NQR_line_MHz": 122}, "Hf2": {"Vzz_1e21_V_per_m2": -7.54, "asymmetry": 0.33, "isotope": "177Hf", "quadrupole_coupling_size_MHz": 614, "highest_NQR_line_MHz": 130}, "Pt": {"Vzz_1e21_V_per_m2": 2.15, "asymmetry": 0.15, "Vzz_axis": "along c"}, "Zn1": {"Vzz_1e21_V_per_m2": 3.09, "asymmetry": 0.01, "isotope": "67Zn", "quadrupole_coupling_size_MHz": 9.12, "highest_NQR_line_MHz": 2.73}, "Zn2": {"Vzz_1e21_V_per_m2": -1.5, "asymmetry": 0.22, "isotope": "67Zn", "quadrupole_coupling_size_MHz": 4.43, "highest_NQR_line_MHz": 1.32}, "Zn3": {"Vzz_1e21_V_per_m2": -0.23, "asymmetry": 0.97, "isotope": "67Zn", "quadrupole_coupling_size_MHz": 0.688, "highest_NQR_line_MHz": 0.183}}}, "structure": {"cell": {"a": 4.677, "b": 6.466, "c": 14.103}, "sites": [["Hf", "4g", 0, 0.2512, 0], ["Hf", "8l", 0, 0.2495, 0.3332], ["Pt", "2b", 0, 0.5, 0.5], ["Zn", "2c", 0.5, 0.5, 0], ["Zn", "4i", 0, 0, 0.1698], ["Zn", "4j", 0.5, 0, 0.3326]], "relaxed_in": "r²SCAN", "starting_structure": "a calculated one from the Alexandria database"}, "ground_state": {"method": "r²SCAN", "program": "dft", "energy_above_hull_meV_per_atom": 71, "magnetic_order": "none"}, "notes_on_the_results": {"notes": ["By Löwdin's projections in the DFT code, Pt's d orbitals hold 8.85 electrons, and dxy + dx²−y² − (dxz + dyz)/2 − dz² is −0.01, with z along the axis of Vzz. These counts move charge from anions to cations, so they compare only between sites with like neighbours, and to about 0.03 electron. A positive imbalance makes Vzz more positive, but uneven p orbitals, which aren't counted, often outweigh it.", "The gradient at Pt is what is left of large parts that cancel.", "At Hf1, Hf2, Zn1, Zn2 and Zn3, a coarser mesh of k-points may change the gradient by up to a quarter, or by 0.04 × 10²¹ V/m² where it is small.", "Where the asymmetry is near 1, Vzz's sign and axis say little."]}, "run_times": {"this_property": ["r²SCAN single point with electric field gradients (12 atoms, 960 k-points): 2.8 min on 4 vCPUs (Intel Xeon).", "r²SCAN single point with electric field gradients on a coarser k-mesh as a check (12 atoms, 480 k-points): 52 s on 4 vCPUs (Intel Xeon).", "r²SCAN single point (12 atoms, 480 k-points): 35 s on 16 vCPUs (Intel Xeon).", "Together these used 24 vCPU-minutes."]}}